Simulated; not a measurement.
{"formula": "Ta6VMo", "space_group": "I4/mmm", "property": "magnetic ground state among collinear orders", "method": {"name": "r²SCAN", "program": "dft", "known_error": "On metals of V to Ni other than oxides and halides in our tests, it told rightly whether a magnet has a net moment or is an antiferromagnet in 82 of 96, made strong magnets' net moments 14% too large on average, and gave moments to 13 of 22 that have no magnetic order. Its competing phases and elements may have used any of our builds. Put on one zero, their energies agreed within 0.13 meV per atom in nine of ten, but about one magnetic run in fifty ended in another state."}, "notes": ["The moments are spins alone, and a site's is that within a sphere whose radius is about 0.4 of its atom's shortest bond.", "A label such as Ta1 counts that element's sites, in the structure's order.", "The values with spin–orbit coupling rest on a further run, with no atom moved and the spins started along c. All the others leave it out.", "Plain r²SCAN's moments in the antiferromagnetic metals that we tested were about right where the measured ones are large, but 1 to 2 μB too high where those are about 2 μB or less. Plain r²SCAN also gives moments, small or large, to many metals that have no magnetic order."], "caution": "Some of these results are doubtful; see the notes after them.", "values": {"magnetic_order": "antiferromagnetic", "kind_of_order_is_decided_in_this_method": true, "net_moment_μB_per_formula_unit": 0.0, "site_moments_μB": {"Ta1": [0.04, -0.04], "Ta2": [0.04, -0.04, 0.0], "V": [1.47, -1.47]}, "with_spin_orbit": {"sizes_of_spin_moments_μB": {"V": 1.47}}, "without_it_on_the_same_k_points": {"sizes_of_spin_moments_μB": {"V": 1.47}}, "list_of_orders": [{"order": "the ground state's order (spins opposed in half of the V–V pairs at 4.59 Å and half at 7.31 Å)", "energy_meV_per_magnetic_atom": -22}, {"order": "parallel spins", "energy_meV_per_magnetic_atom": 0}, {"order": "spins opposed in none of the V–V pairs at 4.59 Å and all at 7.31 Å", "energy_meV_per_magnetic_atom": 15.2}, {"order": "spins opposed in all of the V–V pairs at 4.59 Å and half at 7.31 Å", "energy_meV_per_magnetic_atom": 59}]}, "structure": {"cell": {"a": 4.583, "c": 13.151}, "sites": [["Ta", "4e", 0, 0, 0.2485], ["Ta", "8g", 0, 0.5, 0.1198], ["V", "2a", 0, 0, 0], ["Mo", "2b", 0, 0, 0.5]], "relaxed_in": "r²SCAN", "starting_structure": "a calculated one from the Alexandria database"}, "ground_state": {"method": "r²SCAN", "program": "dft", "energy_above_hull_meV_per_atom": 36}, "notes_on_the_results": {"notes": ["By their coarse meshes of k-points, the list's energies can be several meV off.", "Spins are opposed in half of the V–V pairs at 4.58 Å and in all at 6.48 Å. The spins form alternating (101) layers, 4.3 Å apart.", "This is the lowest state found from five collinear starts. The list's distances and energies, per V, are from rougher runs with fewer k-points, on the structure relaxed from parallel spins. With the two compared states relaxed and with the full k-points, this state lies 37 meV per V below parallel spins. The list leaves out the state without moments, which lies at +91."]}}